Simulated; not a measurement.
{"formula": "YGaI4", "space_group": "C2/m", "property": "refractive index and optical absorption", "method": {"name": "r²SCAN+rVV10 by independent particles, moved to HSE06's gap, without excitons, local fields, phonons or spin–orbit coupling", "program": "dft", "known_error": "In our tests on 54 crystals with direct gaps over 1.2 eV, it missed the refractive index measured below the gap by 3% on average, while Abbe numbers were about a quarter too high, and absorption near the edge was often only half the measured."}, "notes": ["Local fields would lower the index and the absorption most for light polarised perpendicular to its layers. In our tests on four layered semiconductors, that index less the one within the layers was 0.2 to 0.6 too high, so a large birefringence may be half the real one, and a small one many times too small or of the wrong sign. If p, d or f levels of I form a band edge, spin–orbit coupling mixes them, which can brighten a weak or forbidden transition, though not one that parity forbids, and can shrink the spread between polarisations.", "The onsets share the error of HSE06's gap. In our tests on 31 oxides and halides of Zn, Cd, Ga, In, Ge, Sn or Sb, HSE06's gap was nearly always narrower than the measured one, by 0.55 eV on average.", "Coordinates of k are in the reciprocal axes of the conventional cell.", "The remaining notes are on the crystal's structure and ground state.", "The gap of a halide in r²SCAN+rVV10 is typically 25 to 35% too narrow, by our tests."], "caution": "Some of these results are doubtful; see the notes after them.", "values": {"refractive_index_at_long_wavelengths": 2.27, "electronic_permittivity": 5.13, "refractive_index_at_589_nm": 2.43, "refractive_index_at_589_nm_by_polarisation": {"perpendicular to the bc plane": 2.29, "along b": 2.41, "along c": 2.58}, "birefringence_at_long_wavelengths": 0.185, "birefringence_at_589_nm": 0.29, "abbe_number": null, "onset_of_direct_absorption_at_1_per_μm_eV": 3.05, "onset_above_band_gap_eV": 1.23, "onset_of_direct_absorption_at_10_per_μm_eV": 3.18, "direct_absorption_at_589_nm_per_μm": 0.033, "efficiency_of_an_ideal_solar_cell_0.5_μm_thick_by_direct_absorption_percent": 3.1}, "structure": {"cell": {"a": 15.622, "b": 4.401, "c": 7.963, "beta": 119.02}, "sites": [["Y", "2a", 0, 0, 0], ["Ga", "2d", 0, 0.5, 0.5], ["I", "4i", 0.1258, 0, 0.8157], ["I", "4i", 0.3712, 0, 0.7226]], "relaxed_in": "r²SCAN+rVV10", "starting_structure": "a calculated one from the Alexandria database"}, "ground_state": {"method": "r²SCAN+rVV10", "program": "dft", "energy_above_hull_meV_per_atom": 54, "magnetic_order": "none"}, "notes_on_the_results": {"notes": ["Every transition is moved up by 0.46 eV, which makes the least direct gap 1.84 eV, as in HSE06. That is also its band gap, to within 0.02 eV.", "The transition across r²SCAN+rVV10's least direct gap, at the zone-boundary point k = (0, 0, 0.5), is weak: its Kane energy 2|p|²/m is 0.01 eV, as a mean over polarisations. The first transition at that point whose mean Kane energy is 1 eV or more lies 1.90 eV higher.", "Direct absorption that is under 1 per μm, but can still matter in a thick piece, begins at the least direct gap of 1.84 eV.", "Some polarisation reaches 1 per μm at 3.03 eV, and at 3.38 eV all of them do, a spread of 0.35 eV. The first polarisation lies along b and the last nearly perpendicular to the bc plane, 90° apart.", "Up to 9 eV, the mean ε₂, smoothed by 0.1 eV, has peaks of 4.7 at 3.4 eV, 7.3 at 4.7 eV and 7.9 at 5.9 eV.", "Light of 589 nm lies above the direct gap, so the index there is the real part of a complex one, which we haven't tested and which can change fast with the wavelength. The mean index rises by 0.1550 from 656 to 486 nm, for an Abbe number of 9.2, which doesn't count, since the crystal absorbs at or near those wavelengths.", "Sunlight (AM1.5G) offers 19.1 mA/cm² above the band gap of 1.82 eV, of which a film 500 nm thick on a mirror, with no reflection at its front, absorbs 2.3. With only the radiative loss of a perfect absorber with that gap, a film's efficiency would be 3.1%.", "Spin–orbit coupling, which is left out, narrows the least direct gap by 0.07 eV, and may move the onsets by as much."]}, "run_times": {"this_property": ["HSE06 single point with band energies (6 atoms, 72 k-points, bands at 4 k-points): 11 s on 16 vCPUs (AMD EPYC).", "r²SCAN+rVV10 single point with independent-particle optics (6 atoms, 64 k-points, 32-point k-mesh for the optics, 92 bands, k·p interpolation between the k-points): 86 s on 4 vCPUs (Intel Xeon).", "r²SCAN+rVV10 single point with independent-particle optics (6 atoms, 64 k-points, 1 k-point for the optics, 17 empty bands): 29 s on 4 vCPUs (Intel Xeon).", "Together these used 11 vCPU-minutes."]}}